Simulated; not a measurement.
{"formula": "HfCrB4", "space_group": "Pbam", "property": "relaxed structure and formation energy", "method": {"name": "r²SCAN", "program": "dft", "known_error": "On magnetic metals in our tests, it missed measured formation enthalpies by 0.08 eV per atom and volumes by 2% on average. Its competing phases and elements may have used any of our builds. Put on one zero, their energies agreed within 0.13 meV per atom in nine of ten, but about one magnetic run in fifty ended in another state."}, "notes": ["A learned potential took the relaxation's first steps, and DFT finished it. No distortion of lower symmetry was looked for, except any that an order of spins or orbitals brings, so the crystal may be unstable against one.", "The values with spin–orbit coupling rest on a further run, with no atom moved and the spins started along c. All the others leave it out.", "The hull is built from a list of measured and predicted phases of these elements, in the same method. Most of those were relaxed by a learned potential and then loosely by DFT, which in a few left the potential's cell as it was.", "In our tests the cohesive energies of 22 transition metals missed by 0.4 eV per atom on average, and a compound carries its elements' errors in proportion.", "The states at the Fermi level are averaged over about 0.1 eV.", "A label such as B1 counts that element's sites, in the structure's order.", "Our list of phases has no other structure of this formula, so none was compared.", "r²SCAN puts the magnetic metals Cr, Fe and Co too low in energy beside many of their compounds, so one that has been made can seem unstable, most of all where that element is among its competing phases. In our tests, the formation energies of CoSb, Co₂P, Zr₂Co, HfCo₂, FeGe, FeSi and Cr₃Si lay about 0.1 to 0.2 eV per atom above measured ones, but those of Pt's alloys with Cr or Fe (CrPt₃, FePt, FePt₃ and Fe₃Pt) lay about as far below.", "r²SCAN can give a metal moments that are too large, or that the real one lacks, and can choose the wrong order."], "caution": "Some of these results are doubtful; see the notes after them.", "values": {"formation_energy_eV_per_atom": -0.687, "energy_above_hull_meV_per_atom": 24, "cohesive_energy_eV_per_atom": 6.46, "band_gap_eV": 0.0, "states_at_fermi_level_per_eV_per_atom": 0.27, "unenhanced_sommerfeld_coefficient_mJ_per_K2_per_mol_of_atoms": 0.64, "density_g_per_cm3": 8.52, "volume_Å3_per_atom": 8.89, "magnetic_order": "ferromagnetic", "kind_of_order_is_decided_in_this_method": false, "net_moment_μB_per_formula_unit": 1.24, "formation_energy_with_spin_orbit_eV_per_atom": -0.685, "band_gap_with_spin_orbit_eV": 0.0, "states_at_fermi_level_with_spin_orbit_per_eV_per_atom": 0.26, "dimensions_of_bonding": 3, "is_polar": false, "nearest_neighbours_Å": {"B–B": 1.7, "Cr–B": 2.19, "Hf–B": 2.49}, "neighbours": {"Hf": "14 B at 2.49 to 2.65 Å, 4 Cr at 2.95 to 3.01 Å and 5 Hf (2 at 3.28 and 3 at 3.67 Å)", "Cr": "10 B at 2.19 to 2.24 Å, 1 Cr at 2.50 Å and 4 Hf at 2.95 to 3.01 Å", "B1": "3 B (1 at 1.71, 1 at 1.72 and 1 at 1.83 Å), 2 Cr at 2.22 Å and 4 Hf (2 at 2.56 and 2 at 2.65 Å)", "B2": "3 B (1 at 1.71 and 2 at 1.72 Å), 4 Cr (2 at 2.23 and 2 at 2.24 Å) and 2 Hf at 2.49 Å", "B3": "3 B (1 at 1.70, 1 at 1.71 and 1 at 1.79 Å), 2 Cr at 2.22 Å and 4 Hf (2 at 2.59 and 2 at 2.61 Å)", "B4": "3 B (1 at 1.71, 1 at 1.79 and 1 at 1.83 Å), 2 Cr at 2.19 Å and 4 Hf (2 at 2.58 and 2 at 2.63 Å)"}, "lowest_mixture_of_other_formulas": [{"formula": "CrB2", "space_group": "P6/mmm", "share_of_atoms": 0.5, "formation_energy_eV_per_atom": -0.351, "structure_is_from": "the Materials Project"}, {"formula": "HfB2", "space_group": "P6/mmm", "share_of_atoms": 0.5, "formation_energy_eV_per_atom": -1.07, "structure_is_from": "the Materials Project"}], "energy_above_that_mixture_meV_per_atom": 24}, "structure": {"cell": {"a": 5.801, "b": 11.215, "c": 3.278}, "sites": [["Hf", "4g", 0.128, 0.1496, 0], ["Cr", "4g", 0.1324, 0.4123, 0], ["B", "4h", 0.0235, 0.6941, 0.5], ["B", "4h", 0.1157, 0.548, 0.5], ["B", "4h", 0.1325, 0.968, 0.5], ["B", "4h", 0.2086, 0.813, 0.5]], "relaxed_in": "r²SCAN", "before_relaxation": {"source": "a calculated one from the Alexandria database", "space_group": "Pbam", "cell": {"a": 5.784, "b": 11.183, "c": 3.307}, "sites": [["Hf", "4g", 0.1273, 0.1498, 0], ["Cr", "4g", 0.1296, 0.4148, 0], ["B", "4h", 0.023, 0.6943, 0.5], ["B", "4h", 0.1154, 0.5479, 0.5], ["B", "4h", 0.1328, 0.9675, 0.5], ["B", "4h", 0.2107, 0.8136, 0.5]]}}, "notes_on_the_results": {"notes": ["The formation energy is relative to hcp Hf, antiferromagnetic bcc Cr and α-rhombohedral B.", "The magnetic order is undecided, since the lowest states are too close to rank with confidence."]}, "run_times": {"relaxation_and_ground_state": ["The learned potential PET-OMat, first guess at the structure, which DFT may not use (24 atoms): 13 s on 4 vCPUs (AMD EPYC).", "r²SCAN single point, 2 runs (24 atoms): 23 s (162 k-points, light settings) and 31 s (40 k-points, spin-polarised) on 4 vCPUs (Intel Xeon).", "r²SCAN single point, 27 runs (spin-polarised): from 9 s (24 atoms, 162 k-points, light settings) to 2.4 min (24 atoms, 512 k-points) on 16 vCPUs (Intel Xeon), summing to 19 min.", "r²SCAN relaxation, 5 runs (spin-polarised): from 35 s (24 atoms, 180 k-points, 5 steps) to 3.0 min (48 atoms, 96 k-points, 5 steps) on 16 vCPUs (Intel Xeon), summing to 6.8 min.", "r²SCAN single point (48 atoms, 81 k-points, spin-polarised, light settings): 68 s on 16 vCPUs (Intel Xeon).", "r²SCAN single point with band energies (24 atoms, 512 k-points, bands at 176 k-points, spin-polarised): 66 s on 16 vCPUs (AMD EPYC).", "r²SCAN single point with density of states (24 atoms, 135 k-points, 1,080-point k-mesh for the density of states, spin-polarised): 41 s on 16 vCPUs (Intel Xeon).", "r²SCAN+SOC single point with density of states (24 atoms, 135 k-points, 1,080-point k-mesh for the density of states): 2.3 min on 16 vCPUs (Intel Xeon).", "Together these used 8.3 vCPU-hours."]}}